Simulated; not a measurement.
{"formula": "ZrNiRhGa", "space_group": "I-4m2", "property": "optical response and colour of a metal", "method": {"name": "r²SCAN", "program": "dft", "known_error": "In our tests on 21 metals, its reflectance near 633 nm missed the measured one by 4 percentage points in the median, but by 19 to 28 in copper, TiN and AuAl₂, and in an earlier test by 38 in VN."}, "notes": ["The spectrum is that of independent particles, without local fields or spin–orbit coupling. The free electrons' damping isn't calculated, but taken as 0.1 eV. The transitions between bands are smeared by 0.1 eV, and their lifetimes, which would smooth peaks and dips, are left out.", "A reflectance is a flat surface's at normal incidence, and the colour is that of its mirror reflection in daylight. They and ε are means over polarisations. The film is free-standing and has that mean ε, and the sunlight is AM1.5G. The sphere is far smaller than the wavelength, and a value for a range is a mean over photon energy.", "The lowest plasmon is taken as the first energy at which ε₁ rises through zero with an ε₂ under 2, or under 5 if that zero is sharp. The strongest peak of energy loss can lie far higher. Over 8 eV ε₁ often grazes zero, so the plasmon can be many eV wide, and another zero could have counted. Its energy hasn't been tested against measurement."], "structure": {"cell": {"a": 4.044, "c": 7.247}, "sites": [["Zr", "2a", 0, 0, 0], ["Ni", "2c", 0, 0.5, 0.25], ["Rh", "2d", 0, 0.5, 0.75], ["Ga", "2b", 0, 0, 0.5]], "relaxed_in": "r²SCAN", "starting_structure": "a calculated one from the Alexandria database"}, "values": {"unscreened_plasma_energy_of_free_electrons_eV": 2.0, "least_unscreened_plasma_energy_over_polarisations_eV": 1.66, "polarisation_of_plasmon_and_onset": "along c", "lowest_plasmon_eV": 15.42, "interband_onset_eV": null, "reflectance_percent": {"450 nm": 52, "550 nm": 57, "633 nm": 54, "650 nm": 53}, "permittivity_at_633_nm": {"ε1": 13, "ε2": 27}, "interband_ε2": {"0.5 eV": 48, "0.75 eV": 31, "1 eV": 25, "1.25 eV": 24, "1.5 eV": 24, "2 eV": 28, "3 eV": 15, "5 eV": 13}, "colour_CIELAB": {"L*": 80, "a*": -4, "b*": 4, "C*": 5}, "sunlight_absorbed_by_an_opaque_piece_percent": 46, "daylight_through_a_10_nm_film_percent": 15, "width_of_hyperbolic_range_eV": 0.0, "absorption_of_a_small_sphere_in_water_um2_per_um3": {"400 to 700 nm": 11, "700 to 1350 nm": 3.7}, "mean_interband_ε2_from_800_to_2500_nm": 28}, "ground_state": {"method": "r²SCAN", "program": "dft", "energy_above_hull_meV_per_atom": 91, "magnetic_order": "none"}, "notes_on_the_results": {"notes": ["The free electrons' plasma energy is 2.00 eV (1.7 across c and 2.5 along c). The plasmon is given for light polarised along c, where the crystal conducts best. That polarisation's ε₁ first rises through zero at 0.74 eV, but with an ε₂ of 27 that is too damped to count as a plasmon. The lowest zero that is sharp, or has little loss, is the plasmon at 15.42 eV.", "Up to 8 eV, the mean ε₂ of the transitions between bands has a local peak of 29 at 2.2 eV. For light polarised along c, the ε₂ of the transitions between bands is already over 1 at 0.3 eV, the lowest energy that is looked at, so no onset is given. A clear window, in which it stays under 1 just above the plasmon, is looked for only where the plasmon lies under 5 eV.", "At 633 nm, depending on the polarisation, it reflects 53% across c and 56% along c, a contrast of 3 points.", "The absorption of a small sphere of it in water has no strong, clear peak between 0.5 and 5 eV, but rises to 43 μm² per μm³ by 5 eV. The sphere's plasmon needs ε₁ near −3.5 and a small ε₂.", "From 3.90 eV to 4.64 eV, ε₁ is negative for one polarisation and positive for another, and that is the widest of several such stretches. But to count as hyperbolic it has to be larger in size than ε₂ in both, and no such range is 0.05 eV wide. Within that stretch it comes nearest at 4.24 eV, where ε is 2.1 + 13i across c and −2.0 + 16i along c."]}, "run_times": {"this_property": ["r²SCAN single point with independent-particle optics (4 atoms, 972 k-points, 486-point k-mesh for the optics, 65 bands, k·p interpolation between the k-points): 48 s on 4 vCPUs (Intel Xeon)."]}}